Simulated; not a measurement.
{"formula": "Co28Al", "space_group": "I-43m", "property": "Bader charges", "method": {"name": "r²SCAN, with Bader's analysis of the density", "program": "our DFT code", "known_error": "In our tests on over 100 crystals, our DFT code's and VASP's mean charges of an element differed by 0.01 e in the median, and by about 0.3 e at most, in perchlorates, where our DFT code's match a calculation with all the electrons."}, "notes": ["Sites are numbered by element in the order of the structure's list, and are given only where an element's atoms differ by 0.05 e or more.", "A Bader charge is not an oxidation state: in a salt it's usually smaller, and in an alloy it also counts how the atoms share the space.", "Our own script averages the atoms' charges, and gives any maximum of the density on a bond between two like atoms of a non-metal or metalloid to those atoms.", "Electrons between the atoms, as in an electride, count as an atom's unless the density has a maximum there.", "The remaining notes are on the crystal's structure and ground state.", "r²SCAN puts the magnetic metals Cr, Fe and Co too low in energy beside many of their compounds, so one that has been made can seem unstable, most of all where that element is among its competing phases.", "r²SCAN can give a metal moments that are too large, or that the real one lacks, and can choose the wrong order."], "structure": {"cell": {"a": 8.591}, "sites": [["Co", "8c", 0.1851, 0.1851, 0.1851], ["Co", "24g", 0.091, 0.091, 0.7172], ["Co", "24g", 0.1415, 0.1415, 0.4593], ["Al", "2a", 0, 0, 0]], "relaxed_in": "r²SCAN", "starting_structure": "a calculated one from the Open Quantum Materials Database"}, "values": {"mean_charges_e": {"Co": -0.07, "Al": 1.85}, "charges_of_unlike_sites_e": {"Co1": 0.11, "Co2": -0.2, "Co3": 0.01}, "mean_basin_volumes_Å3": {"Co": 11.1, "Al": 6.2}}, "ground_state": {"method": "r²SCAN", "program": "our DFT code", "energy_above_hull_meV_per_atom": 45, "magnetic_order": "ferromagnetic"}, "run_times": {"this_property": ["Our DFT code, r²SCAN single point with Bader charges (29 atoms, 7×7×7 k-mesh, spin-polarised): 4.2 min on 16 vCPUs (Intel Xeon)."]}}